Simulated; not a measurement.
{"formula": "BaSrPuO6", "space_group": "P312", "property": "orbital make-up of the electronic states", "method": {"name": "r²SCAN, with Löwdin's projections of the states", "program": "our DFT code", "known_error": "In our tests on 61 crystals, our DFT code and VASP agreed within 0.05 eV on a centre and 1 point on a share nine times in ten, but another choice of orbitals often changes a share by 10 to 60% of itself, and typically moves a centre by 0.1 eV, or by 0.3 for an early metal's d and 0.7 for a metal's p."}, "notes": ["Our DFT code projects the states on free atoms' orbitals, made orthogonal by Löwdin's method, and our own script averages over energy, so counts and shares are approximate.", "A shell's centre is the mean energy of the middle 80% of its filled states, over all its element's atoms, and its marks are the means around their 10% and 90% points. Its count includes its share of the bonds, so a formally empty shell has one too.", "What a shell has below the lowest energy that is counted, as in the 2s bands of N, O and F, is left out, so its count can be short.", "Energies are from the valence-band top, and states are counted down to −12 eV, or −17 for Ba 5p. A shell may have gaps between its marks, so its centre is a mean and needn't be a level. Weight in a distant band can pull a mark far out, and the centre too.", "In reality the 5f states of Pu are much changed by spin–orbit coupling and by correlation, which are left out, so their figures are only a rough guide.", "The shares of the highest filled and the lowest empty state are means over any states that are degenerate with them. Those within 0.3 eV can differ, since a flatter band nearby can outweigh that state.", "The rest of the states lies in shells that aren't named, such as most elements' outer s, or in no orbital, as between the atoms. Most metals' empty p shells aren't projected on, so their neighbours' counts and shares take in part of that weight.", "The empty d shells of Ba and Sr are projected on for the shares, and not for the counts.", "The d shells of Ba, Sr and Pu are wide enough to take in part of the neighbours' states, so their weight in the filled states can be too high.", "These states are calculated without spin–orbit coupling, which would split Ba 5p.", "The remaining notes are on the crystal's structure and ground state.", "The ground state's two gaps alone don't show whether spin–orbit coupling has inverted the bands.", "Where empty 5f levels set the gap, that in r²SCAN can be far narrower than a hybrid functional's, and we haven't tested it against measurement.", "With spin–orbit coupling a gap in r²SCAN is usually too narrow, unless the bands are inverted, so it needn't be nearer the real one than the gap without."], "values": {"filled_shells": {"Ba 5p": {"electrons_per_atom": 5.9, "centre_eV": -10.53, "lower_mark_eV": -10.7, "upper_mark_eV": -10.1}, "Pu 6d": {"electrons_per_atom": 1.7, "centre_eV": -3.1, "lower_mark_eV": -3.4, "upper_mark_eV": -2.6}, "Pu 5f": {"electrons_per_atom": 4.7, "centre_eV": -2.16, "lower_mark_eV": -2.8, "upper_mark_eV": -0.7}, "O 2p": {"electrons_per_atom": 4.7, "centre_eV": -1.82, "lower_mark_eV": -3.2, "upper_mark_eV": -0.3}}, "shares_within_0.3_eV_of_the_valence_band_top_percent": {"O 2p": 81, "Pu 5f": 9, "Ba 5d": 1, "Sr 4d": 1, "the rest": 8}, "shares_within_0.3_eV_of_the_conduction_band_bottom_percent": {"Pu 5f": 96, "O 2p": 3, "the rest": 1}, "shares_of_the_highest_filled_state_percent": {"O 2p": 83, "Pu 5f": 10, "the rest": 6}, "shares_of_the_lowest_empty_state_percent": {"Pu 5f": 98, "O 2p": 1, "the rest": 1}}, "structure": {"cell": {"a": 6.075, "c": 5.177}, "sites": [["Ba", "1a", 0, 0, 0], ["Sr", "1d", "1/3", "2/3", 0.5], ["Pu", "1f", "2/3", "1/3", 0.5], ["O", "6l", 0.3999, 0.0594, 0.7074]], "relaxed_in": "r²SCAN", "starting_structure": "a calculated one from the Alexandria database"}, "ground_state": {"method": "r²SCAN", "program": "our DFT code", "energy_above_hull_meV_per_atom": 162, "magnetic_order": "none"}, "notes_on_the_results": {"notes": ["The highest energy at which Ba 5p holds most of the states is −10.40 eV, and the next band begins 6.95 eV above that."]}, "run_times": {"this_property": ["Our DFT code, r²SCAN single point with density of states, 2 runs (9 atoms, 6×6×6 k-mesh, 11×11×11 k-mesh for the density of states): 15 to 20 s each on 16 vCPUs (Intel Xeon).", "Of these, the runs added for the analysis of the shells (methods run: r²SCAN) used 5.3 vCPU-minutes.", "Of these, the runs added for the analysis of the band edges (methods run: r²SCAN) used 4.0 vCPU-minutes.", "A calculation may also rest on runs that weren't added for it."]}}